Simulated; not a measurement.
{"formula": "La6ZrO12", "space_group": "R-3", "property": "orbital make-up of the electronic states", "method": {"name": "r²SCAN, with Löwdin's projections of the states", "program": "our DFT code", "known_error": "In our tests on 61 crystals, our DFT code and VASP agreed within 0.05 eV on a centre and 1 point on a share nine times in ten, but another choice of orbitals often changes a share by 10 to 60% of itself, and typically moves a centre by 0.1 eV, or by 0.3 for an early metal's d and 0.7 for a metal's p."}, "notes": ["Our DFT code projects the states on free atoms' orbitals, made orthogonal by Löwdin's method, and our own script averages over energy, so counts and shares are approximate.", "A shell's centre is the mean energy of the middle 80% of its filled states, over all its element's atoms, and its marks are the means around their 10% and 90% points. Its count includes its share of the bonds, so a formally empty shell has one too.", "What a shell has below the lowest energy that is counted, as in the 2s bands of N, O and F, is left out, so its count can be short.", "Energies are from the Fermi level, and states are counted down to −12 eV. A shell may have gaps between its marks, so its centre is a mean and needn't be a level. Weight in a distant band can pull a mark far out, and the centre too.", "Densities of states are of both spins, and are converged to about 5%, except beside narrow peaks and in dips. Those at the Fermi level are averaged over about 0.1 eV, so beside a steep edge they take in its tail.", "The rest of the states lies in shells that aren't named, such as most elements' outer s, or in no orbital, as between the atoms. Most metals' empty p shells aren't projected on, so their neighbours' counts and shares take in part of that weight.", "The d shell of La is wide enough to take in part of the neighbours' states, so its weight in the filled states and at the Fermi level can be too high.", "The f shell of La is empty in the free atom, so its count is mixed in from other states, and its weight in the filled states and at the Fermi level depends much on the projection.", "The remaining notes are on the crystal's structure and ground state.", "Without a U, r²SCAN can turn an insulating oxide or halide with moments into a metal.", "r²SCAN can give a metal moments that are too large, or that the real one lacks, and can choose the wrong order."], "values": {"filled_shells": {"La 5d": {"electrons_per_atom": 1.1, "centre_eV": -1.98, "lower_mark_eV": -2.8, "upper_mark_eV": -0.8}, "La 4f": {"electrons_per_atom": 0.2, "centre_eV": -1.07, "lower_mark_eV": -2.2, "upper_mark_eV": -0.3}, "Zr 4d": {"electrons_per_atom": 1.7, "centre_eV": -2.3, "lower_mark_eV": -2.8, "upper_mark_eV": -1.3}, "O 2p": {"electrons_per_atom": 4.7, "centre_eV": -1.42, "lower_mark_eV": -2.6, "upper_mark_eV": -0.4}}, "states_at_the_fermi_level_per_eV_per_atom": 0.39, "mean_states_per_eV_per_atom_in_ranges_from_the_fermi_level": {"−1.5 to 0 eV": 1.24, "−0.3 to 0 eV": 0.76, "0 to 0.3 eV": 0.35, "0 to 1.5 eV": 0.069}, "shares_at_the_fermi_level_percent": {"O 2p": 89, "La 4f": 4, "La 5d": 3, "the rest": 4}, "states_at_the_fermi_level_per_eV_per_atom_of_its_element": {"La 5d": 0.033, "La 4f": 0.048, "Zr 4d": 0.008, "O 2p": 0.55}}, "structure": {"cell": {"a": 10.429, "c": 9.902}, "sites": [["La", "18f", 0.0572, 0.2635, 0.6571], ["Zr", "3a", 0, 0, 0], ["O", "18f", 0.0432, 0.2278, 0.4023], ["O", "18f", 0.0408, 0.1953, 0.8943]], "relaxed_in": "r²SCAN", "starting_structure": "a calculated one from the Alexandria database"}, "ground_state": {"method": "r²SCAN", "program": "our DFT code", "energy_above_hull_meV_per_atom": 92, "magnetic_order": "ferromagnetic"}, "notes_on_the_results": {"notes": ["Within 1.5 eV of the Fermi level the density of states, per eV and atom and averaged over about 0.1 eV, is highest (1.52) at −0.60 eV. It stays above half of that from −2.88 to −0.18 eV. Within 1.5 eV of the Fermi level it is lowest (0.000) at the upper end of that range.", "The remaining notes are on the crystal's structure and ground state.", "The ground state's Fermi level lies about 0.2 eV below a gap of about 4.4 eV, with 2 holes between them for every 19 atoms."]}, "run_times": {"this_property": ["Our DFT code, r²SCAN single point with density of states (19 atoms, 6×6×6 k-mesh, 10×10×10 k-mesh for the density of states, spin-polarised): 90 s on 16 vCPUs (AMD EPYC)."]}}